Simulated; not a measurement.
{"formula": "SrPdIrO6", "space_group": "P-31c", "property": "orbital make-up of the electronic states", "method": {"name": "r²SCAN, with Löwdin's projections of the states", "program": "our DFT code", "known_error": "In our tests on 61 crystals, our DFT code and VASP agreed within 0.05 eV on a centre and 1 point on a share nine times in ten, but another choice of orbitals often changes a share by 10 to 60% of itself, and typically moves a centre by 0.1 eV, or by 0.3 for an early metal's d and 0.7 for a metal's p."}, "notes": ["Our DFT code projects the states on free atoms' orbitals, made orthogonal by Löwdin's method, and our own script averages over energy, so counts and shares are approximate.", "A shell's centre is the mean energy of the middle 80% of its filled states, over all its element's atoms, and its marks are the means around their 10% and 90% points. Its count includes its share of the bonds, so a formally empty shell has one too.", "What a shell has below the lowest energy that is counted, as in the 2s bands of N, O and F, is left out, so its count can be short.", "Energies are from the valence-band top, and states are counted down to −12 eV. A shell may have gaps between its marks, so its centre is a mean and needn't be a level. Weight in a distant band can pull a mark far out, and the centre too.", "The shares of the highest filled and the lowest empty state are means over any states that are degenerate with them. Those within 0.3 eV can differ, since a flatter band nearby can outweigh that state.", "The rest of the states lies in shells that aren't named, such as most elements' outer s, or in no orbital, as between the atoms. Most metals' empty p shells aren't projected on, so their neighbours' counts and shares take in part of that weight.", "The empty d shell of Sr is projected on for the shares, and not for the counts.", "The d shell of Sr is wide enough to take in part of the neighbours' states, so its weight in the filled states can be too high.", "These states are calculated without spin–orbit coupling, which would split Ir 5d.", "The remaining notes are on the crystal's structure and ground state.", "The magnetic orders were compared without spin–orbit coupling, which is strong on Ir, and can change which is lowest.", "r²SCAN can choose the wrong magnetic order, or give one to a crystal that really has none."], "caution": "The crystal's structure or ground state is in some doubt; see the notes after the results.", "values": {"filled_shells": {"Pd 4d": {"electrons_per_atom": 7.8, "centre_eV": -4.04, "lower_mark_eV": -6.7, "upper_mark_eV": -0.9}, "Ir 5d": {"electrons_per_atom": 6.1, "centre_eV": -4.89, "lower_mark_eV": -6.9, "upper_mark_eV": -0.5}, "O 2p": {"electrons_per_atom": 4.9, "centre_eV": -3.29, "lower_mark_eV": -6.4, "upper_mark_eV": -0.8}}, "shares_within_0.3_eV_of_the_valence_band_top_percent": {"O 2p": 59, "Ir 5d": 28, "Pd 4d": 9, "Sr 4d": 1, "the rest": 3}, "shares_within_0.3_eV_of_the_conduction_band_bottom_percent": {"O 2p": 46, "Ir 5d": 42, "Pd 4d": 6, "Sr 4d": 2, "the rest": 3}, "shares_of_the_highest_filled_state_percent": {"O 2p": 61, "Ir 5d": 25, "Pd 4d": 10, "Sr 4d": 1, "the rest": 2}, "shares_of_the_lowest_empty_state_percent": {"Ir 5d": 48, "O 2p": 40, "Sr 4d": 4, "Pd 4d": 3, "the rest": 5}}, "structure": {"cell": {"a": 5.199, "c": 10.728}, "sites": [["Sr", "2b", 0, 0, 0], ["Pd", "2c", "1/3", "2/3", 0.25], ["Ir", "2d", "2/3", "1/3", 0.25], ["O", "12i", 0.0093, 0.3746, 0.6504]], "relaxed_in": "r²SCAN", "starting_structure": "a calculated one from the Alexandria database"}, "ground_state": {"method": "r²SCAN", "program": "our DFT code", "energy_above_hull_meV_per_atom": 0, "magnetic_order": "antiferromagnetic"}, "notes_on_the_results": {"notes": ["The remaining notes are on the crystal's structure and ground state.", "Without a U, the gap in r²SCAN of a compound with moments on an open d shell can be several times too narrow."]}, "run_times": {"this_property": ["Our DFT code, r²SCAN single point with density of states, 2 runs (18 atoms, 147 k-points, 864-point k-mesh for the density of states, spin-polarised): 77 s to 2.4 min each on 16 vCPUs.", "Of these, the runs added for the analysis of the shells (methods run: r²SCAN) used 21 vCPU-minutes.", "Of these, the runs added for the analysis of the band edges (methods run: r²SCAN) used 39 vCPU-minutes.", "A calculation may also rest on runs that weren't added for it."]}}